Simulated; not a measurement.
{"formula": "CaLa2Ir2", "space_group": "P4/mbm", "property": "orbital make-up of the electronic states", "method": {"name": "r²SCAN, with Löwdin's projections of the states", "program": "our DFT code", "known_error": "In our tests on 61 crystals, our DFT code and VASP agreed within 0.05 eV on a centre and 1 point on a share nine times in ten, but another choice of orbitals often changes a share by 10 to 60% of itself, and typically moves a centre by 0.1 eV, or by 0.3 for an early metal's d and 0.7 for a metal's p."}, "notes": ["Our DFT code projects the states on free atoms' orbitals, made orthogonal by Löwdin's method, and our own script averages over energy, so counts and shares are approximate.", "A shell's centre is the mean energy of the middle 80% of its filled states, over all its element's atoms, and its marks are the means around their 10% and 90% points. Its count includes its share of the bonds, so a formally empty shell has one too.", "Energies are from the Fermi level, and states are counted down to −12 eV, or −17 for La 5d. A shell may have gaps between its marks, so its centre is a mean and needn't be a level. Weight in a distant band can pull a mark far out, and the centre too.", "Densities of states are of both spins, and are converged to about 5%, except beside narrow peaks and in dips. Those at the Fermi level are averaged over about 0.1 eV, so beside a steep edge they take in its tail.", "The rest of the states lies in shells that aren't named, such as most elements' outer s, or in no orbital, as between the atoms. Most metals' empty p shells aren't projected on, so their neighbours' counts and shares take in part of that weight.", "The empty d shell of Ca is projected on for the shares, and not for the counts.", "The d shells of Ca and La are wide enough to take in part of the neighbours' states, so their weight in the filled states and at the Fermi level can be too high.", "The f shell of La is empty in the free atom, so its count is mixed in from other states, and its weight in the filled states and at the Fermi level depends much on the projection.", "These states are calculated without spin–orbit coupling, which would split Ir 5d."], "values": {"filled_shells": {"La 5d": {"electrons_per_atom": 2.3, "centre_eV": -2.36, "lower_mark_eV": -3.7, "upper_mark_eV": -0.5}, "La 4f": {"electrons_per_atom": 0.2, "centre_eV": -1.67, "lower_mark_eV": -2.8, "upper_mark_eV": -0.5}, "Ir 5d": {"electrons_per_atom": 8.2, "centre_eV": -2.01, "lower_mark_eV": -3.0, "upper_mark_eV": -1.1}}, "states_at_the_fermi_level_per_eV_per_atom": 0.36, "mean_states_per_eV_per_atom_in_ranges_from_the_fermi_level": {"−1.5 to 0 eV": 0.87, "−0.3 to 0 eV": 0.63, "0 to 0.3 eV": 0.25, "0 to 1.5 eV": 0.78}, "shares_at_the_fermi_level_percent": {"La 5d": 36, "Ir 5d": 22, "Ca 3d": 12, "La 4f": 3, "the rest": 27}, "states_at_the_fermi_level_per_eV_per_atom_of_its_element": {"Ca 3d": 0.22, "La 5d": 0.32, "La 4f": 0.025, "Ir 5d": 0.2}}, "structure": {"cell": {"a": 7.971, "c": 3.964}, "sites": [["Ca", "2a", 0, 0, 0], ["La", "4h", 0.1573, 0.6573, 0.5], ["Ir", "4g", 0.3589, 0.8589, 0]], "relaxed_in": "r²SCAN", "starting_structure": "a calculated one from the Open Quantum Materials Database"}, "ground_state": {"method": "r²SCAN", "program": "our DFT code", "energy_above_hull_meV_per_atom": 55, "magnetic_order": "none"}, "notes_on_the_results": {"notes": ["Within 1.5 eV of the Fermi level the density of states, per eV and atom and averaged over about 0.1 eV, is highest (2.68) at the lower end of that range. Within 1.5 eV of the Fermi level it is lowest (0.24) at +0.10 eV."]}, "run_times": {"this_property": ["Our DFT code, r²SCAN single point with density of states, 2 runs (10 atoms, 225 k-points, 1,377-point k-mesh for the density of states): 14 to 22 s each on 16 vCPUs (AMD EPYC).", "Of these, the runs added for the analysis of the shells (methods run: r²SCAN) used 3.7 vCPU-minutes.", "Of these, the runs added for the analysis of the Fermi level (methods run: r²SCAN) used 5.9 vCPU-minutes.", "A calculation may also rest on runs that weren't added for it."]}}